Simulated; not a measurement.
{"kind": "a ferroelectric domain wall in a random alloy", "material": "Al₀.₅₈₃Ga₀.₄₁₇N", "phase": "wurtzite (P6₃mc), whose non-polar parent has flat hexagonal layers. That phase is assumed, and needn't be the stable one, nor switch in practice", "condition": "on its own relaxed lattice", "wall": "180° wall on (10-10), the zigzag inversion boundary IDB*", "method": "Plane-wave PAW DFT at 0 K, with no applied field and no zero-point energy, in the DFT code, whose builds are named with the runs below. The main method is r²SCAN+rVV10, on whose forces the structures were relaxed. The periodic cell has 216 sites and two walls, and is 24 Å long. It holds one random arrangement (number 1), with the guests spread evenly over the planes, and its lattice is the single domain's, relaxed in the host's shape. The wall's energy is the mean of four walls, from two cells in which the domains have changed places, so that the alloy's local preference for either domain cancels. One wall was then put at four places, 2.7 Å apart, which climbing elastic bands join, with the wall held flat, so that all the rows of atoms in one plane reverse together. A wall that moves row by row meets lower barriers. The learned potential PET-MAD proposed starts and steps. It relaxed 6 shaken copies of each single domain, 11 of each place of the wall and several starting paths for each band, and DFT tried the lowest. A copy of a single domain in which a row had reversed wasn't counted, though in a rich alloy one can be lower. The values in r²SCAN, PBEsol, LDA and HSE06 are single points on the main method's structures, stretched as each one's lattice of the pure host is, which tend to agree better than separate relaxations would. In a rich alloy the pure host's stretch leaves the other methods under stress. The DFT code's energies are on a shifted 2×2×1 k-mesh, at a cutoff of 540 eV (510 in HSE06). Its search for lower electronic states was on for each of those points, which were closed shells, without spin.", "numerical_checks": "One arrangement in a small cell is only a sample. Along one series of AlScN the wall's energy strayed from a smooth trend by up to about 20%. Barriers hold only for the cell that is named, since in AlN eight lone defects' effects on one changed by 100% of their mean size, on average, in a cell of twice the area.", "series": ["The 180° wall on (10-10), the zigzag inversion boundary IDB*, in AlN alloyed with Ga, in arrangement 1, changing the share of its Al that is replaced", "The 180° wall on (10-10), the zigzag inversion boundary IDB*, in AlN with about 42% of its Al replaced, in arrangement 1, changing the guests"], "lab_check": "No measured barrier or binding energy was found, nor any directly measured wall energy, so those are unchecked. The main method met five of six marks on walls' structure and gap, which were set beforehand. At GaN's (10-10) wall one domain's Ga layers lie 7.5 pm along c from the other's N layers, against a measured 8 ± 1 (7% less), and the wall expands by 4.7 pm, against 0 ± 4, which is the miss (1.7% of the planes' spacing; Labat et al., doi:10.1021/acsnano.5b03857). That plane is lower than (11-20), as is seen. The gap there is unchanged within 0.4%, where luminescence suggests a fall of 0.55% (arXiv:1607.04036). That met its mark only barely, so small changes of a gap shouldn't be trusted. In GaN with 31% Sc, the steps between facing columns are 2% larger for the metals, and 15% smaller for N, than those imaged in a film that its authors modelled at that share (arXiv:2312.08645).", "wall_energy_mJ_per_m2": {"r²SCAN+rVV10": 301, "r²SCAN": 287, "PBEsol": 289, "LDA": 307, "HSE06": 285}, "mean_barrier_of_the_three_steps_in_both_directions_mJ_per_m2": {"r²SCAN+rVV10": 567, "r²SCAN": 566, "PBEsol": 524, "LDA": 552, "HSE06": 565}, "agreement": "The methods agree on the sign of the wall's energy, and span 7% of the largest value. The methods agree on the sign of the mean barrier to one step of the wall, and span 8% of the largest value.", "frame": "The wall lies in the xy plane, with the domain A above it and B below, and a step moves it upwards, so that B grows. From the non-polar parent, A's cations are shifted against its anions towards +x, and B's towards −x, and at a 90° wall both towards +z as well. A row is a line of atoms along x.", "steps": [{"band": 1, "cations_in_the_rows_that_reverse": {"Ga": 5, "Al": 7}, "barrier_upwards_and_downwards_eV": {"r²SCAN+rVV10": [3.278, 3.317], "r²SCAN": [3.278, 3.316], "PBEsol": [3.043, 3.081], "LDA": [3.16, 3.194], "HSE06": [3.27, 3.305]}}, {"band": 2, "cations_in_the_rows_that_reverse": {"Al": 7, "Ga": 5}, "barrier_upwards_and_downwards_eV": {"r²SCAN+rVV10": [3.37, 3.399], "r²SCAN": [3.369, 3.401], "PBEsol": [3.13, 3.157], "LDA": [3.245, 3.271], "HSE06": [3.356, 3.394]}}, {"band": 3, "cations_in_the_rows_that_reverse": {"Al": 7, "Ga": 5}, "barrier_upwards_and_downwards_eV": {"r²SCAN+rVV10": [3.436, 3.429], "r²SCAN": [3.433, 3.425], "PBEsol": [3.185, 3.179], "LDA": [3.298, 3.29], "HSE06": [3.413, 3.397]}}], "in_r²SCAN+rVV10": {"lattice_Å": {"a": 3.132, "c": 5.066}, "shift_between_the_domains_as_a_share_of_the_pure_host's": 1.043, "wall's_area_in_the_cell_Å2": 95.2, "pure_host's_wall_energy_mJ_per_m2": 257, "bonds_and_charges": {"about": "An ion's neighbours are the counter-ions within 1.27 times the mean of its three shortest bonds.", "in_a_single_domain": {"Al": {"ions_by_number_of_neighbours": {"4": 63}, "shortest_mean_longest_bond_Å": [1.874, 1.891, 1.913], "least_and_most_Bader_charge": [2.5, 2.5]}, "N": {"least_and_most_Bader_charge": [-2.5, -1.68]}, "Ga": {"ions_by_number_of_neighbours": {"4": 45}, "shortest_mean_longest_bond_Å": [1.926, 1.943, 1.963], "least_and_most_Bader_charge": [1.65, 1.67]}}, "within_2.9_Å_of_the_walls": {"Al": {"ions_by_number_of_neighbours": {"4": 28}, "shortest_mean_longest_bond_Å": [1.862, 1.886, 1.926], "least_and_most_Bader_charge": [2.5, 2.5]}, "N": {"least_and_most_Bader_charge": [-2.5, -1.7]}, "Ga": {"ions_by_number_of_neighbours": {"4": 20}, "shortest_mean_longest_bond_Å": [1.909, 1.936, 2.004], "least_and_most_Bader_charge": [1.66, 1.68]}}}}, "gap_on_the_k-mesh,_which_misses_Γ,_in_a_single_domain_and_with_the_walls_eV": {"r²SCAN+rVV10": [4.48, 4.41], "HSE06": [5.32, 5.26]}, "structure_in_r²SCAN+rVV10": {"about": "The atoms within 2.9 Å of the plane where the domains were joined, in Å.", "cell": [[10.132, 0.0, 0.0], [0.0, 9.397, 0.0], [-0.031, 1.567, 24.49]], "atoms": ["Ga -0.372 6.257 -1.806", "N 2.817 6.300 -1.806", "Al -0.356 -0.008 -1.815", "N 2.751 -0.045 -1.848", "Al -0.387 3.145 -1.813", "N 2.844 3.137 -1.868", "Al 4.709 6.245 -1.821", "N 7.821 6.220 -1.849", "Ga 4.692 0.005 -1.801", "N 7.894 0.034 -1.804", "Al 4.731 3.144 -1.814", "N 7.850 3.141 -1.827", "Al 2.174 7.825 -0.936", "N 0.252 7.857 -0.921", "Ga 2.175 1.570 -0.987", "N 0.190 1.575 -0.988", "Ga 2.200 4.695 -0.946", "N 0.209 4.660 -0.903", "Ga 7.263 7.829 -0.960", "N 5.289 7.791 -0.958", "Al 7.271 1.580 -0.948", "N 5.346 1.602 -0.942", "Al 7.230 4.685 -0.954", "N 5.306 4.701 -0.944", "Al 0.342 7.823 0.967", "N 2.265 7.794 0.947", "Ga 0.287 1.572 0.960", "N 2.254 1.572 0.935", "Al 0.340 4.699 0.973", "N 2.248 4.725 0.989", "Ga 5.380 7.817 0.973", "N 7.360 7.860 0.976", "Al 5.436 1.578 0.936", "N 7.362 1.570 0.948", "Al 5.403 4.697 0.941", "N 7.320 4.661 0.927", "Ga 2.870 9.397 1.827", "N -0.285 9.354 1.855", "Ga 2.888 3.131 1.837", "N -0.301 3.177 1.859", "Al 2.874 6.263 1.832", "N -0.231 6.262 1.837", "Al 7.959 9.412 1.818", "N 4.805 9.447 1.803", "Al 7.944 3.134 1.816", "N 4.831 3.128 1.785", "Ga 7.960 6.246 1.816", "N 4.770 6.214 1.854"]}, "run_times": ["r²SCAN+rVV10 relaxation of the unit cell, with starts or steps proposed by the learned potential PET-MAD, and its Berry phases (4 atoms): 26 s on 8 vCPUs (AMD EPYC).", "r²SCAN+rVV10 relaxations and elastic bands of a clean wall in the DFT code, with starts or steps proposed by the learned potential PET-MAD (36 atoms): 259 s on 8 vCPUs (AMD EPYC).", "r²SCAN+rVV10 single points, with a search for lower electronic states, 2 runs (36 to 216 atoms): 39 to 857 s each on 8 vCPUs (AMD EPYC).", "r²SCAN+rVV10 relaxations of the alloy's two single domains, in the DFT code, with starts or steps proposed by the learned potential PET-MAD (216 atoms): 323 s on 8 vCPUs (AMD EPYC).", "r²SCAN+rVV10 relaxations of the alloy with the wall at one place, in the DFT code, with starts or steps proposed by the learned potential PET-MAD, 5 runs (216 atoms): 216 to 313 s each on 8 vCPUs (AMD EPYC).", "r²SCAN+rVV10 elastic bands of one step of the wall, in the DFT code, with starts or steps proposed by the learned potential PET-MAD, 3 runs (216 atoms): 1,155 to 1,452 s each on 8 vCPUs (AMD EPYC).", "r²SCAN relaxation of the unit cell, with starts or steps proposed by the learned potential PET-MAD, and its Berry phases (4 atoms): 22 s on 8 vCPUs (AMD EPYC).", "r²SCAN single points, with a search for lower electronic states (216 atoms): 540 s on 8 vCPUs (AMD EPYC).", "PBEsol relaxation of the unit cell, with starts or steps proposed by the learned potential PET-MAD, and its Berry phases (4 atoms): 20 s on 8 vCPUs (AMD EPYC).", "PBEsol single points, with a search for lower electronic states (216 atoms): 393 s on 8 vCPUs (AMD EPYC).", "LDA relaxation of the unit cell, with starts or steps proposed by the learned potential PET-MAD, and its Berry phases (4 atoms): 17 s on 8 vCPUs (AMD EPYC).", "LDA single points, with a search for lower electronic states (216 atoms): 366 s on 8 vCPUs (AMD EPYC).", "HSE06 relaxation of the unit cell, with starts or steps proposed by the learned potential PET-MAD (4 atoms): 19 s on 8 vCPUs (AMD EPYC).", "HSE06 single points, with a search for lower electronic states (216 atoms): 150 s on one H200."]}